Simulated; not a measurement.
{"formula": "C8H7CuIN3", "space_group": "P-1", "property": "refractive index and optical absorption", "method": {"name": "r²SCAN+rVV10 by independent particles, moved to HSE06's gap, without excitons, local fields, phonons or spin–orbit coupling", "program": "dft", "known_error": "In our tests on 54 crystals with direct gaps over 1.2 eV, it missed the refractive index measured below the gap by 3% on average, while Abbe numbers were about a quarter too high, and absorption near the edge was often only half the measured."}, "notes": ["Local fields would lower the index and the absorption most for light polarised perpendicular to its chains. If p, d or f levels of I form a band edge, spin–orbit coupling mixes them, which can brighten a weak or forbidden transition, though not one that parity forbids, and can shrink the spread between polarisations.", "The onsets share the error of HSE06's gap. In our tests on 80 compounds of Cu or Ag, HSE06 missed the measured gap by 0.35 eV on average, and was usually too narrow.", "Coordinates of k are in the reciprocal axes of the conventional cell.", "The remaining notes are on the crystal's structure and ground state.", "r²SCAN binds monovalent Cu in halides too weakly against divalent Cu and the metal, by 0.3 to 0.5 eV for each Cu atom in our tests against measurement. So it makes the real CuCl, CuBr and CuI unstable, and halides with less Cu too stable.", "r²SCAN+rVV10 puts Cu's and Ag's filled d levels too high, so such a compound's gap is typically 0.6 to 1.1 eV too narrow, and can close."], "values": {"refractive_index_at_long_wavelengths": 1.97, "electronic_permittivity": 3.9, "refractive_index_at_589_nm": 2.09, "refractive_index_at_589_nm_by_polarisation": {"at 49° from a": 1.8, "at 49° from c": 2.17, "at 34° from b": 2.29}, "birefringence_at_long_wavelengths": 0.392, "birefringence_at_589_nm": 0.483, "abbe_number": null, "onset_of_direct_absorption_at_1_per_μm_eV": 2.67, "onset_above_band_gap_eV": 0.05, "onset_of_direct_absorption_at_10_per_μm_eV": 2.93, "direct_absorption_at_589_nm_per_μm": 0, "efficiency_of_an_ideal_solar_cell_0.5_μm_thick_by_direct_absorption_percent": 9.1}, "structure": {"cell": {"a": 8.007, "b": 8.105, "c": 8.572, "alpha": 113.85, "beta": 101.05, "gamma": 109.36}, "sites": [["Cu", "2i", 0.2248, 0.093, 0.4584], ["C", "2i", 0.1562, 0.8051, 0.0871], ["C", "2i", 0.1582, 0.6425, 0.9478], ["C", "2i", 0.2518, 0.5418, -0.0075], ["C", "2i", 0.3325, 0.7742, 0.3102], ["C", "2i", 0.3382, 0.5292, 0.6096], ["C", "2i", 0.3454, 0.6122, 0.1785], ["C", "2i", 0.4522, 0.5205, 0.2385], ["C", "2i", 0.4708, 0.715, 0.7557], ["N", "2i", 0.239, 0.8694, 0.267], ["N", "2i", 0.3861, 0.3829, 0.6142], ["N", "2i", 0.3987, 0.3189, 0.1504], ["H", "2i", 0.0841, 0.887, 0.0568], ["H", "2i", 0.0873, 0.5963, 0.8058], ["H", "2i", 0.2101, 0.4904, 0.505], ["H", "2i", 0.2537, 0.4129, 0.885], ["H", "2i", 0.2902, 0.2118, 0.0257], ["H", "2i", 0.3957, 0.8259, 0.4553], ["H", "2i", 0.4802, 0.8637, 0.8011], ["I", "2i", 0.1288, 0.9371, 0.683]], "relaxed_in": "r²SCAN+rVV10", "starting_structure": "a measured one from the Crystallography Open Database"}, "ground_state": {"method": "r²SCAN+rVV10", "program": "dft", "energy_above_hull_meV_per_atom": 193, "magnetic_order": "none"}, "notes_on_the_results": {"notes": ["Every transition is moved up by 1.07 eV, which makes the least direct gap 2.67 eV, as in HSE06. The band gap in HSE06 is 2.61 eV, and without phonons nothing is absorbed between the two.", "The transition across r²SCAN+rVV10's least direct gap, at a point near k = (0.43, −0.35, 0.03), is weak: its Kane energy 2|p|²/m is 0.07 eV, as a mean over polarisations. The first transition at that point whose mean Kane energy is 1 eV or more lies 1.90 eV higher.", "Some polarisation reaches 1 per μm at 2.67 eV, and at 2.97 eV all of them do, a spread of 0.30 eV. The first polarisation lies at 17° from a and the last at 22° from b, 77° apart.", "Up to 10 eV, the mean ε₂, smoothed, has peaks of 1.8 at 3.2 eV, 2.7 at 5.1 eV, 4.0 at 7.1 eV and 3.5 at 8.7 eV.", "The mean index rises by 0.1721 from 656 to 486 nm, for an Abbe number of 6.4, which doesn't count, since the crystal absorbs at or near those wavelengths.", "Sunlight (AM1.5G) offers 4.9 mA/cm² above the band gap of 2.61 eV, of which a film 500 nm thick on a mirror, with no reflection at its front, absorbs 4.3 by direct transitions. With only the radiative loss of a perfect absorber with that gap, a film's efficiency would be 9.1%.", "The remaining notes are on the crystal's structure and ground state.", "Its volume ends 6% smaller than in the measured structure from which it began. The calculation leaves out thermal and zero-point expansion."]}, "run_times": {"this_property": ["HSE06 single point with band energies (40 atoms, 3×3×3 k-mesh, bands at 8 k-points): 39 s on 32 vCPUs (AMD EPYC).", "r²SCAN+rVV10 single point with independent-particle optics, 2 runs (40 atoms, 48 k-points): 34 s (1 k-point for the optics, 54 empty bands) and 5.5 min (104 empty bands) on 16 vCPUs (AMD EPYC).", "Together these used 2.0 vCPU-hours."]}}